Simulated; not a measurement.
{"formula": "Ba6Ga5", "space_group": "Immm", "property": "relaxed structure and formation energy", "method": {"name": "r²SCAN", "program": "dft", "known_error": "On alloys and other crystals with few anions or none in our tests, it missed measured formation enthalpies by 0.05 eV per atom and volumes by 1.5% on average. Its competing phases and elements may have used any of our builds. Put on one zero, their energies agreed within 0.13 meV per atom in nine of ten, but about one magnetic run in fifty ended in another state."}, "notes": ["A learned potential took the relaxation's first steps, and DFT finished it. No distortion of lower symmetry was looked for, except any that an order of spins or orbitals brings, so the crystal may be unstable against one.", "The hull is built from a list of measured and predicted phases of these elements, in the same method. Most of those were relaxed by a learned potential and then loosely by DFT, which in a few left the potential's cell as it was.", "The states at the Fermi level are averaged over about 0.1 eV.", "A label such as Ba1 counts that element's sites, in the structure's order.", "The formation energy is relative to bcc Ba and α-Ga.", "Our list of phases has no other structure of this formula, so none was compared."], "caution": "Some of these results are doubtful; see the notes after them.", "structure": {"cell": {"a": 5.748, "b": 8.249, "c": 17.285}, "sites": [["Ba", "4g", 0, 0.2435, 0], ["Ba", "8l", 0, 0.2504, 0.3355], ["Ga", "2b", 0, 0.5, 0.5], ["Ga", "4i", 0, 0, 0.1723], ["Ga", "4j", 0.5, 0, 0.3267]], "relaxed_in": "r²SCAN", "before_relaxation": {"source": "a guess, made by putting other elements into a known structure and scaling its cell", "space_group": "Immm", "cell": {"a": 5.722, "b": 8.191, "c": 17.165}, "sites": [["Ba", "4g", 0, 0.2457, 0], ["Ba", "8l", 0, 0.2492, 0.3362], ["Ga", "2b", 0, 0.5, 0.5], ["Ga", "4i", 0, 0, 0.1724], ["Ga", "4j", 0.5, 0, 0.3271]]}}, "values": {"formation_energy_eV_per_atom": -0.343, "energy_above_hull_meV_per_atom": 112, "cohesive_energy_eV_per_atom": 2.74, "band_gap_eV": 0.0, "states_at_fermi_level_per_eV_per_atom": 0.39, "unenhanced_sommerfeld_coefficient_mJ_per_K2_per_mol_of_atoms": 0.92, "density_g_per_cm3": 4.75, "volume_Å3_per_atom": 37.25, "magnetic_order": "ferrimagnetic", "kind_of_order_is_decided_in_this_method": true, "net_moment_μB_per_formula_unit": 1.07, "dimensions_of_bonding": 3, "is_polar": false, "nearest_neighbours_Å": {"Ba–Ga": 3.48}, "neighbours": {"Ba1": "6 Ga (2 at 3.51, 2 at 3.59 and 2 at 3.67 Å) and 6 Ba (1 at 4.02, 4 at 4.04 and 1 at 4.23 Å)", "Ba2": "7 Ga at 3.48 to 3.54 Å and 6 Ba (2 at 4.04, 3 at 4.12 and 1 at 4.13 Å)", "Ga1": "8 Ba at 3.51 Å [cube]", "Ga2": "8 Ba (2 at 3.50, 4 at 3.54 and 2 at 3.59 Å)", "Ga3": "8 Ba (2 at 3.48, 4 at 3.54 and 2 at 3.67 Å)"}, "shortest_distances_of_other_pairs_Å": {"Ga–Ga": 3.92}, "lowest_mixture_of_other_formulas": [{"formula": "Ba8Ga7", "space_group": "P2_13", "share_of_atoms": 0.974, "formation_energy_eV_per_atom": -0.468, "structure_is_from": "the Materials Project"}, {"formula": "Ba", "share_of_atoms": 0.026}], "energy_above_that_mixture_meV_per_atom": 112}, "notes_on_the_results": {"notes": ["DFT often gives a metal weak moments that the real one lacks, so this one's may not be real."]}, "run_times": {"relaxation_and_ground_state": ["The learned potential PET-MAD, first guess at the structure, which DFT may not use (11 atoms): 10 s on 4 vCPUs (AMD EPYC).", "r²SCAN single point, 12 runs (11 atoms): from 11 s (72 k-points, light settings) to 52 s (72 k-points, spin-polarised, light settings) on 4 vCPUs (AMD EPYC), summing to 7.4 min.", "r²SCAN single point, 16 runs (22 atoms, 36 k-points, spin-polarised, light settings): 18 to 56 s each on 16 vCPUs, summing to 9.1 min.", "r²SCAN relaxation, 2 runs (11 atoms, spin-polarised): 20 s (240 k-points, 2 steps) and 28 s (120 k-points, 5 steps) on 16 vCPUs (AMD EPYC).", "r²SCAN single point with band energies (11 atoms, 240 k-points, bands at 116 k-points, spin-polarised): 30 s on 16 vCPUs (AMD EPYC).", "Together these used 3.3 vCPU-hours."]}}